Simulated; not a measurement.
{"formula": "CaTiO3", "space_group": "Cmcm", "property": "electric field gradients and quadrupole couplings", "method": {"name": "r²SCAN", "program": "dft", "known_error": "In our tests on 74 crystals, 83 quadrupole couplings of various elements lay typically 10% from the measured ones, and within 25% four times in five, though small ones can be far off."}, "notes": ["The gradients are for atoms at rest. Vzz is the tensor's principal value of largest size. A coupling is the size of eQVzz/h, for the isotope's tabulated quadrupole moment Q (Stone, IAEA, INDC(NDS)-0833, 2021). A site's number counts its element's sites in the structure's order.", "The remaining notes are on the crystal's structure and ground state.", "A real form can lie above another if it is made at high pressure or temperature. DFT can also misrank two forms, as r²SCAN puts rutile above anatase, and hcp Co above bcc.", "The gap in r²SCAN is typically 20 to 30% too narrow, by our tests."], "caution": "Some of these results are doubtful; see the notes after them.", "structure": {"cell": {"a": 7.6, "b": 7.676, "c": 7.667}, "sites": [["Ca", "4c", 0, 0.0099, 0.25], ["Ca", "4c", 0, 0.5148, 0.25], ["Ti", "8d", 0.25, 0.25, 0], ["O", "8e", 0.2054, 0, 0], ["O", "8f", 0, 0.2918, 0.0439], ["O", "8g", 0.2048, 0.7449, 0.25]], "relaxed_in": "r²SCAN", "starting_structure": "a calculated one from the Materials Project"}, "values": {"sites": {"Ca1": {"Vzz_1e21_V_per_m2": -1.86, "asymmetry": 0.95, "isotope": "43Ca", "quadrupole_coupling_size_MHz": 1.83, "highest_NQR_line_MHz": 0.354}, "Ca2": {"Vzz_1e21_V_per_m2": -4.25, "asymmetry": 0.67, "isotope": "43Ca", "quadrupole_coupling_size_MHz": 4.19, "highest_NQR_line_MHz": 0.855}, "Ti": {"Vzz_1e21_V_per_m2": -0.31, "asymmetry": 0.54, "Vzz_axis": "at 44° to its shortest bond (to O)", "isotope": "49Ti", "quadrupole_coupling_size_MHz": 1.84, "highest_NQR_line_MHz": 0.382}, "O1": {"Vzz_1e21_V_per_m2": 1.29, "asymmetry": 0.2, "isotope": "17O", "quadrupole_coupling_size_MHz": 0.796, "highest_NQR_line_MHz": 0.237}, "O2": {"Vzz_1e21_V_per_m2": -1.81, "asymmetry": 0.76, "isotope": "17O", "quadrupole_coupling_size_MHz": 1.12, "highest_NQR_line_MHz": 0.308}, "O3": {"Vzz_1e21_V_per_m2": 1.35, "asymmetry": 0.69, "isotope": "17O", "quadrupole_coupling_size_MHz": 0.836, "highest_NQR_line_MHz": 0.233}}}, "ground_state": {"method": "r²SCAN", "program": "dft", "energy_above_hull_meV_per_atom": 12, "magnetic_order": "none"}, "notes_on_the_results": {"notes": ["Where the asymmetry is near 1, Vzz's sign and axis say little.", "The remaining notes are on the crystal's structure and ground state.", "The crystal lies 12 meV per atom above another structure of this formula, a measured one (COD 1567488) in space group Pnma."]}, "run_times": {"this_property": ["r²SCAN single point with electric field gradients (20 atoms, 192 k-points): 17 s on 4 vCPUs (AMD EPYC)."]}}